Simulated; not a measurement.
{"formula": "La2ZnSi", "space_group": "Imm2", "property": "plasma frequency and Fermi velocity", "method": {"name": "r²SCAN", "program": "The DFT code and BoltzTraP2 26.3.1", "known_error": "In our tests on 28 metals, its plasma frequencies missed the measured ones by 13% in the median and were mostly too high, most of all in the magnets Fe and FeSn, at 1.7 and 2.6 times the measured."}, "notes": ["BoltzTraP2 interpolated the bands from 359 irreducible k-points. The sums over the Fermi surface are at 300 K, without spin–orbit coupling. The plasma frequency is Drude's, unscreened. All electrons are taken to have one mean free path λ, which isn't calculated. Correlations that make electrons heavier are left out."], "structure": {"cell": {"a": 3.987, "b": 4.725, "c": 10.571}, "sites": [["La", "2a", 0, 0, 0], ["La", "2b", 0, 0.5, 0.2175], ["Zn", "2a", 0, 0, 0.4305], ["Si", "2b", 0, 0.5, 0.7852]], "relaxed_in": "r²SCAN", "starting_structure": "a calculated one from the Alexandria database"}, "values": {"plasma_frequency_eV": 3.42, "rms_fermi_velocity_1e5_m_per_s": 4.78, "resistivity_times_mean_free_path_1e-16_ohm_m2": 21.5, "lowest_plasma_frequency_eV": 3.22, "highest_plasma_frequency_eV": 3.74, "resistivity_times_mean_free_path_along_best_axis_1e-16_ohm_m2": 18.3, "resistivity_times_mean_free_path_along_worst_axis_1e-16_ohm_m2": 25.8}, "ground_state": {"method": "r²SCAN", "program": "dft", "energy_above_hull_meV_per_atom": 61, "magnetic_order": "none"}, "notes_on_the_results": {"notes": ["The plasma frequency is 3.74 eV along a, 3.27 along c and 3.22 along b, with a root mean square of 3.42. On their own k-mesh, these sums have 0.49 states per eV and atom at the Fermi level.", "The resistivity times λ is 18.3 × 10⁻¹⁶ Ω m² along a, 21.5 along b and 25.8 along c, with a harmonic mean of 21.5.", "The remaining notes are on the crystal's structure and ground state.", "Another structure of this formula, one from Alexandria in space group P2_1/m, lies 47 meV per atom below the crystal."]}, "run_times": {"this_property": ["r²SCAN single point with band energies, 3 runs (4 atoms, 480 k-points): from 15 s (bands at 134 k-points) to 56 s (bands at 320 k-points) on 4 vCPUs (Intel Xeon), summing to 89 s.", "BoltzTraP2, band interpolation and Boltzmann transport, 2 runs (4 atoms, 4 bands): 5 s (359 irreducible k-points) and 6 s (134 irreducible k-points) on 4 vCPUs (AMD EPYC).", "Together these used 6.7 vCPU-minutes."]}}